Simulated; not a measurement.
{"formula": "Hf3TaAl2C2", "space_group": "P3m1", "property": "plasma frequency and Fermi velocity", "method": {"name": "r²SCAN", "program": "The DFT code and BoltzTraP2 26.3.1", "known_error": "In our tests on 28 metals, its plasma frequencies missed the measured ones by 13% in the median and were mostly too high, most of all in the magnets Fe and FeSn, at 1.7 and 2.6 times the measured."}, "notes": ["BoltzTraP2 interpolated the bands from 1302 irreducible k-points. The sums over the Fermi surface are at 300 K, without spin–orbit coupling. The plasma frequency is Drude's, unscreened. All electrons are taken to have one mean free path λ, which isn't calculated. Correlations that make electrons heavier are left out."], "values": {"plasma_frequency_eV": 3.66, "rms_fermi_velocity_1e5_m_per_s": 5.02, "resistivity_times_mean_free_path_1e-16_ohm_m2": 20.0, "lowest_plasma_frequency_eV": 2.86, "highest_plasma_frequency_eV": 4.0, "resistivity_times_mean_free_path_along_best_axis_1e-16_ohm_m2": 18.2, "resistivity_times_mean_free_path_along_worst_axis_1e-16_ohm_m2": 25.3}, "structure": {"cell": {"a": 3.205, "c": 14.269}, "sites": [["Hf", "1a", 0, 0, 0], ["Hf", "1a", 0, 0, 0.3291], ["Hf", "1b", "1/3", "2/3", 0.5076], ["Ta", "1b", "1/3", "2/3", 0.8253], ["Al", "1a", 0, 0, 0.671], ["Al", "1b", "1/3", "2/3", 0.1645], ["C", "1c", "2/3", "1/3", 0.4177], ["C", "1c", "2/3", "1/3", 0.9095]], "relaxed_in": "r²SCAN", "starting_structure": "a calculated one, made by putting other elements into a structure from the Materials Project or the Crystallography Open Database and relaxing it with the learned potential PET-OMat"}, "ground_state": {"method": "r²SCAN", "program": "dft", "energy_above_hull_meV_per_atom": 38, "magnetic_order": "none"}, "notes_on_the_results": {"notes": ["The plasma frequency is 4.00 eV in the ab plane and 2.86 along c, with a root mean square of 3.66. On their own k-mesh, these sums have 0.32 states per eV and atom at the Fermi level.", "The resistivity times λ is 18.2 × 10⁻¹⁶ Ω m² in the ab plane and 25.3 along c, with a harmonic mean of 20.0."]}, "run_times": {"this_property": ["r²SCAN single point with band energies (8 atoms, 432 k-points, bands at 100 k-points): 26 s on 4 vCPUs (AMD EPYC).", "r²SCAN single point with band energies, 6 runs (8 atoms, 432 k-points): from 7 s (bands at 198 k-points) to 20 s (bands at 1,302 k-points) on 16 vCPUs (AMD EPYC), summing to 92 s.", "BoltzTraP2, band interpolation and Boltzmann transport, 4 runs (8 atoms, 6 bands): from 6 s (100 irreducible k-points) to 18 s (1,302 irreducible k-points) on 4 vCPUs (AMD EPYC), summing to 36 s.", "Together these used 29 vCPU-minutes."]}}